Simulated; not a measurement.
{"fragment": "CO2", "formula": "CO2", "covered_by": "O*, 10 in the cell, or 9.1 a nm²", "face": "Ir(211)", "about": "Part of a network of reactions for the thermal atomic layer deposition of Ir on itself. The slab was cut from the crystal at rev-vdW-DF2's lattice (a = 3.859 Å), and is 8.5 Å thick, with its lowest 50% of atoms held. It has (111) terraces three atoms wide, between (100) steps. In rev-vdW-DF2's tests of this slab with Cl, CO and an adatom, a finer k-mesh than the energies' moved an energy of adsorption by up to 0.008 eV (0.4%), a wider cell (where the site was the same) by 0.009 eV (0.5%), and more held layers by 0.02 eV (1.2%), where the percentages are of those energies' mean size.", "method": "Plane-wave PAW DFT in our DFT code. rev-vdW-DF2 made the structures and vibrations, from starts that learned potentials proposed, and r²SCAN+rVV10, optB88-vdW and RPBE are single points on those structures. optB88-vdW is close kin to rev-vdW-DF2, so their agreement shows little. RPBE has no dispersion, so it binds large fragments too weakly, to the slab and to each other. A star marks what is adsorbed. Energies are electronic, with no zero-point energy unless they say so. PET-MAD ran with D3 dispersion. The slab is Ir72, with its lowest 36 atoms held, in a cell of 1.09 nm² by 25 Å, with a dipole correction. Its k-mesh is 2×2 shifted for structures and 3×3 shifted for energies, which are extrapolated from a Gaussian smearing of 0.2 eV. Each energy had a search for lower electronic states. rev-vdW-DF2's also tested for a magnet, and the other methods have spin only where it found one. In a bond or a structure the slab's atoms are marked (s) and the layer's (l), and z is from the slab's highest atom under the layer alone. Atoms count as bonded within 1.22 times the sum of their covalent radii plus 0.1 Å, and hollows of different stacking aren't told apart. Wavenumbers are with the slab held still, so by the reduced mass the stretch of a bond to one of its atoms is too low, by up to about half where that atom is much the lighter. The layer is held still too, so the stretch of a heavy atom's bond to one of its light atoms can be several times too low. The layer's copies are spectators, and whatever the equation names is added to them. Every structure has that same count, which stay whole on the slab but are arranged anew, and its energy is taken against the layer alone, as its own search arranged it, which needn't be the lowest way. What is added can squeeze the spectators into the rest of a small cell, which can cost more than on a wide face at this coverage. Only a metal atom that is added, bare or in a complex, may bond to spectators, and not if one of its ligands is their like. Any other bond to one counts as another species, and so as another step. Whether such a layer would form, or last at a process's temperature, isn't tested here.", "the_layer_alone_in_rev-vdW-DF2": {"copies_by_their_bonds": {"O to 2 Ir": 6, "O to 3 Ir": 4}}, "known_errors": ["Against 9 binding energies of H, O and small molecules on Ru, Rh and Ir, derived from measurements, the mean absolute error was 0.33 eV (29% of the mean size) in rev-vdW-DF2, 0.49 (43%) in r²SCAN+rVV10, 0.33 (29%) in optB88-vdW and 0.29 (25%) in RPBE. In rev-vdW-DF2, all of them were too strong. RPBE's error is mostly that of NH₃ and two alkanes, which it binds too weakly or not at all. In rev-vdW-DF2, 7 differences between them of over 0.2 eV (0.61 on average) were 25% off, and 100% had the right sign. So rev-vdW-DF2 missed our pass mark (0.2 eV and 25%, with differences under 50% off and 85% right in sign). Trends between faces are barely tested. No measured case had a halogen, a precursor or a large ligand, or was on Mo or a compound.", "That check is of clean faces. Among spectators only two values were checked, water's binding among O on Ru and CO's barrier to burning among O on Rh (with 0.44 of a layer, against the measured 0.5), and the mean absolute error was 0.18 eV (20% of the mean size) in rev-vdW-DF2, 0.33 (37%) in r²SCAN+rVV10, 0.18 (21%) in optB88-vdW and 0.27 (30%) in RPBE. These are too few for a pass.", "A lower arrangement may exist. A fragment that is no step's reactant has seldom had such a start.", "Of 161 random states and tops on covered faces, a search twice as long from another seed found one lower by over 0.1 eV for 29 (18%), by 1.12 eV at most, and only a higher one for 25. It found one for 1 of the 2 that had none.", "In 14 random cases with no spin in the narrower cells, VASP's r²SCAN+rVV10 gave the saddles' heights over their two ends within 0.008 eV of this program's on average (1.0% of their mean size), and 0.04 eV at worst."], "search": "The learned potential PET-MAD relaxed 68 starts, and then 48 changes to the lowest. Another learned potential relaxed the lowest again. DFT relaxed 5 of the proposed structures.", "reaction": "CO2(g) → CO2*", "its_energy_eV": {"covered": {"rev-vdW-DF2": -0.26, "r²SCAN+rVV10": -0.41, "optB88-vdW": -0.3, "RPBE": 0.12, "range": "0.53 eV, 194% of their mean size (0.15 eV without RPBE)", "signs": "differ, but only by RPBE's"}, "clean": {"rev-vdW-DF2": -0.62, "r²SCAN+rVV10": -0.79, "optB88-vdW": -0.61, "RPBE": -0.07}}, "rise_from_the_clean_face_eV": {"rev-vdW-DF2": 0.37, "r²SCAN+rVV10": 0.39, "optB88-vdW": 0.31, "RPBE": 0.18, "range": "0.21 eV, 67% of their mean size (0.08 eV without RPBE)", "signs": "agree"}, "in_rev-vdW-DF2": {"bonded": "it lies clear of the slab", "bonded_on_the_clean_face": "C to 1 Ir; O to 1 Ir", "bonds_to_the_slab_Å": "none, and the nearest contact is 3.51 Å", "own_bonds_Å": {"O1–C2": 1.17, "C2–O3": 1.17}, "bader_charge_e": -0.01, "bader_charges_e": {"O1": -1.12, "C2": 2.18, "O3": -1.07}, "work_function_eV": {"the_layer_alone": 6.91, "with_it": 6.86}, "wavenumbers_cm-1": "19 36 48 55 64 628 632 1318 2342", "to_the_nearest_spectators_Å": ["C2–O(l) 3.09", "C2–O(l) 3.10", "O1–O(l) 3.32"], "structure_Å": "O1 0.00 0.00 2.17; C2 -0.43 -0.59 3.09; O3 -0.86 -1.17 4.00; O(l) -2.83 -1.46 1.34; O(l) -0.68 -3.08 1.26; O(l) -1.98 1.79 0.20"}, "notes": ["CO2* is bound differently on the clean face (C to 1 Ir; O to 1 Ir), so the two faces' values are of unlike states."], "run_times": ["a search for a fragment's layers with the learned potential PET-MAD (94 atoms): 4,144 s on 16 vCPUs (AMD EPYC).", "anneals by molecular dynamics, and relaxations with a learned potential, and not DFT (82 atoms): 104 s on one shared H100.", "relaxations with a learned potential, and not DFT, 2 runs (82 to 85 atoms): 1 to 2 s each on one shared H100.", "rev-vdW-DF2 relaxation of a slab in our DFT code, 10 runs (82 to 85 atoms): 56 to 578 s each on 16 vCPUs (AMD EPYC, Intel Xeon).", "rev-vdW-DF2 single point on a slab in our DFT code, with a search for lower electronic states, 3 runs (82 to 85 atoms): 83 to 912 s each on 16 vCPUs (AMD EPYC, Intel Xeon).", "a search for a fragment's poses with the learned potential PET-MAD (75 atoms): 327 s on 16 vCPUs (AMD EPYC).", "a search for a fragment's poses among spectators with the learned potential PET-MAD (85 atoms): 814 s on 16 vCPUs (Intel Xeon).", "r²SCAN+rVV10 single point on a slab in our DFT code, with a search for lower electronic states, 2 runs (82 to 85 atoms): 148 to 525 s each on 16 vCPUs (AMD EPYC, Intel Xeon).", "optB88-vdW single point on a slab in our DFT code, with a search for lower electronic states, 2 runs (82 to 85 atoms): 52 to 138 s each on 16 vCPUs (AMD EPYC, Intel Xeon).", "RPBE single point on a slab in our DFT code, with a search for lower electronic states, 2 runs (82 to 85 atoms): 38 to 56 s each on 16 vCPUs (AMD EPYC).", "rev-vdW-DF2 force constants of an adsorbate by finite differences in our DFT code (85 atoms): 444 s on 16 vCPUs (AMD EPYC)."]}